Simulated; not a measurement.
{"formula": "MgZrIn2", "space_group": "I4/mmm", "property": "electric field gradients and quadrupole couplings", "method": {"name": "r²SCAN", "program": "dft", "known_error": "In our tests on 74 crystals, 83 quadrupole couplings of various elements lay typically 10% from the measured ones, and within 25% four times in five, though small ones can be far off."}, "notes": ["The gradients are for atoms at rest. Vzz is the tensor's principal value of largest size. A coupling is the size of eQVzz/h, for the isotope's tabulated quadrupole moment Q (Stone, IAEA, INDC(NDS)-0833, 2021). A site's number counts its element's sites in the structure's order.", "Spin–orbit coupling is left out, which can move the gradients at and beside In. In our tests it moved some heavy elements' by next to nothing, and Bi's in Bi₂Se₃ by over half."], "caution": "Some of these results are doubtful; see the notes after them.", "values": {"sites": {"Mg": {"Vzz_1e21_V_per_m2": 1.2, "asymmetry": 0.07, "isotope": "25Mg", "quadrupole_coupling_size_MHz": 5.78, "highest_NQR_line_MHz": 1.73}, "Zr": {"Vzz_1e21_V_per_m2": 0.75, "asymmetry": 0.0, "isotope": "91Zr", "quadrupole_coupling_size_MHz": 3.2, "highest_NQR_line_MHz": 0.959}, "In1": {"Vzz_1e21_V_per_m2": -5.29, "asymmetry": 0.0, "Vzz_axis": "along c", "isotope": "115In", "quadrupole_coupling_size_MHz": 98.8, "highest_NQR_line_MHz": 16.5}, "In2": {"Vzz_1e21_V_per_m2": 18.7, "asymmetry": 0.0, "Vzz_axis": "along c", "isotope": "115In", "quadrupole_coupling_size_MHz": 349, "highest_NQR_line_MHz": 58.2}}}, "structure": {"cell": {"a": 4.276, "c": 19.291}, "sites": [["Mg", "4c", 0, 0.5, 0], ["Zr", "4e", 0, 0, 0.1236], ["In", "4d", 0, 0.5, 0.25], ["In", "4e", 0, 0, 0.3877]], "relaxed_in": "r²SCAN", "starting_structure": "a calculated one, made by putting other elements into a structure from the Materials Project or the Crystallography Open Database and relaxing it with the learned potential PET-OMat"}, "ground_state": {"method": "r²SCAN", "program": "dft", "energy_above_hull_meV_per_atom": 97, "magnetic_order": "none"}, "notes_on_the_results": {"notes": ["By Löwdin's projections, In1's p orbital along the axis of Vzz holds 0.79 electrons, and the two across it 0.67 each on average; In2's p orbital along the axis of Vzz holds 0.75 electrons, and the two across it 0.95 each on average. These counts move charge from anions to cations, so they compare only between sites with like neighbours, and to about 0.03 electron. In our tests such counts followed large changes of a gradient, but not always those of about 10%.", "At Mg and Zr, a coarser mesh of k-points may change the gradient by up to a quarter, or by 0.04 × 10²¹ V/m² where it is small.", "The remaining notes are on the crystal's structure and ground state.", "The crystal lies 97 meV per atom above another structure of this formula, one from Alexandria in space group P4/mmm."]}, "run_times": {"this_property": ["r²SCAN single point with electric field gradients (8 atoms, 2,352 k-points): 11 s on 16 vCPUs (AMD EPYC).", "r²SCAN single point with electric field gradients (8 atoms, 1,125 k-points): 17 s on 4 vCPUs (AMD EPYC).", "r²SCAN single point (8 atoms, 512 k-points): 14 s on 4 vCPUs (AMD EPYC).", "Together these used 5.0 vCPU-minutes."]}}